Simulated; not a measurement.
{"formula": "Sc3Ir4Zn", "space_group": "P4/mmm", "property": "Mössbauer parameters", "of": {"nucleus": "193Ir"}, "method": {"name": "r²SCAN", "program": "dft", "known_error": "These runs use's own PAW data, which differ from the ground state's."}, "notes": ["Spin–orbit coupling is left out, which can move the gradients at and beside Ir. In our tests it moved some heavy elements' by next to nothing, and Bi's in Bi₂Se₃ by over half."], "caution": "Some of these results are doubtful; see the notes after them.", "structure": {"cell": {"a": 3.179, "c": 12.484}, "sites": [["Sc", "1a", 0, 0, 0], ["Sc", "2g", 0, 0, 0.261], ["Ir", "2h", 0.5, 0.5, 0.1288], ["Ir", "2h", 0.5, 0.5, 0.3865], ["Zn", "1b", 0, 0, 0.5]], "relaxed_in": "r²SCAN", "starting_structure": "a calculated one from the Alexandria database"}, "values": {"sites": {"Ir1": {"isomer_shift_mm_per_s": 1.12, "quadrupole_splitting_mm_per_s": 0.24}, "Ir2": {"isomer_shift_mm_per_s": -0.07, "quadrupole_splitting_mm_per_s": -1.25, "Vzz_1e21_V_per_m2": -8.12, "asymmetry": 0, "Vzz_axis": "along c (towards a neighbouring Ir)"}}, "mean_isomer_shift_mm_per_s": 0.53}, "ground_state": {"method": "r²SCAN", "program": "dft", "energy_above_hull_meV_per_atom": 3, "magnetic_order": "none"}, "notes_on_the_results": {"notes": ["The parameters are for atoms at rest. Velocities are for the γ ray of 73 keV. The splitting has the sign of eQVzz, for the ground level's tabulated quadrupole moment Q of +751 mb (Stone, IAEA, INDC(NDS)-0833, 2021). A site's number counts its element's sites in the structure's order.", "At Ir1, a coarser mesh of k-points changes the quadrupole splitting by 0.09 mm/s.", "So its gradient, in 10²¹ V/m², isn't given as a value: Vzz = +1.54 along c and η = 0.", "By Löwdin's projections in the DFT code, Ir1's d orbitals hold 8.12 electrons, and dxy + dx²−y² − (dxz + dyz)/2 − dz² is 0.00, with z along the axis of Vzz; Ir2's d orbitals hold 8.26 electrons, and dxy + dx²−y² − (dxz + dyz)/2 − dz² is −0.02, with z along the axis of Vzz. These counts move charge from anions to cations, so they compare only between sites with like neighbours, and to about 0.03 electron. A positive imbalance makes Vzz more positive, but uneven p orbitals, which aren't counted, often outweigh it.", "The isomer shift is against Ir metal, from the density at the nucleus by a straight line that is fitted to the measured shifts of 7 sites. So few sites make the known error itself unsure, and five of them are complex ions, which we calculated in salts of our own choice."]}, "run_times": {"this_property": ["r²SCAN single point with electric field gradients (8 atoms, 3,240 k-points): 96 s on 4 vCPUs (Intel Xeon).", "r²SCAN single point with electric field gradients on a coarser k-mesh as a check (8 atoms, 1,452 k-points): 36 s on 4 vCPUs (Intel Xeon).", "r²SCAN single point (8 atoms, 676 k-points): 26 s on 4 vCPUs (AMD EPYC).", "Together these used 11 vCPU-minutes."]}}